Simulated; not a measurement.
{"formula": "CsCuUTe4", "space_group": "P2_1/m", "property": "Bader charges", "method": {"name": "r²SCAN+rVV10, with Bader's analysis of the density", "program": "our DFT code", "known_error": "In our tests on over 100 crystals, our DFT code's and VASP's mean charges of an element differed by 0.01 e in the median, and by about 0.3 e at most, in perchlorates, where our DFT code's match a calculation with all the electrons."}, "notes": ["Sites are numbered by element in the order of the structure's list, and are given only where an element's atoms differ by 0.05 e or more.", "A Bader charge is not an oxidation state: in a salt it's usually smaller, and in an alloy it also counts how the atoms share the space.", "Our own script averages the atoms' charges, and gives any maximum of the density on a bond between two like atoms of a non-metal or metalloid to those atoms.", "Electrons between the atoms, as in an electride, count as an atom's unless the density has a maximum there.", "The values leave out spin–orbit coupling.", "The remaining notes are on the crystal's structure and ground state.", "A partly filled 5f shell has several states in r²SCAN, and a calculation can end in one that is up to 0.1 eV per atom above the lowest, with another gap and another ranking of the magnetic orders. In our tests, r²SCAN's volumes for metals with moments on uranium ran from 4% too small to 7% too large.", "DFT can miss strong correlation in the 5f bands of uranium, so the real states at the Fermi level may be quite different.", "r²SCAN+rVV10 can give a metal moments that are too large, or that the real one lacks, and can choose the wrong order."], "caution": "The crystal's structure or ground state is in some doubt; see the notes after the results.", "structure": {"cell": {"a": 7.524, "b": 6.235, "c": 10.415, "beta": 107.28}, "sites": [["Cs", "2e", 0.211, 0.25, 0.0455], ["Cu", "2e", 0.727, 0.25, 0.6617], ["U", "2e", 0.276, 0.25, 0.558], ["Te", "2e", 0.5457, 0.25, 0.8307], ["Te", "2e", 0.5708, 0.25, 0.4101], ["Te", "4f", 0.011, 0.5058, 0.695]], "relaxed_in": "r²SCAN+rVV10", "starting_structure": "a calculated one from the Alexandria database"}, "values": {"mean_charges_e": {"Cs": 0.76, "Cu": 0.15, "U": 1.73, "Te": -0.66}, "charges_of_unlike_sites_e": {"Te1": -0.79, "Te2": -0.72, "Te3": -0.56}, "mean_basin_volumes_Å3": {"Cs": 38.0, "Cu": 15.3, "U": 21.9, "Te": 39.4}}, "ground_state": {"method": "r²SCAN+rVV10", "program": "our DFT code", "energy_above_hull_meV_per_atom": 48, "magnetic_order": "antiferromagnetic"}, "notes_on_the_results": {"notes": ["The remaining notes are on the crystal's structure and ground state.", "The ground state's moments on uranium are the spins alone, without the orbital moments that spin–orbit coupling brings. The real moments on uranium, and their order, may be quite different, and in many such metals they vanish.", "In its magnetic order, a distortion strains the crystal by up to 0.9% and shifts atoms by up to 0.08 Å, which is averaged out in the structure that is given."]}, "run_times": {"this_property": ["Our DFT code, r²SCAN+rVV10 single point with Bader charges (28 atoms, 100 k-points, spin-polarised): 25 min on 16 vCPUs (Intel Xeon)."]}}